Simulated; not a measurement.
{"formula": "Ta3VSe8", "space_group": "R-3m", "property": "magnetic ground state among collinear orders", "method": {"name": "r²SCAN+rVV10", "program": "dft", "known_error": "On metals of V to Ni other than oxides and halides in our tests, it told rightly whether a magnet has a net moment or is an antiferromagnet in 82 of 96, made strong magnets' net moments 14% too large on average, and gave moments to 13 of 22 that have no magnetic order. Its competing phases and elements may have used any of our builds. Put on one zero, their energies agreed within 0.13 meV per atom in nine of ten, but about one magnetic run in fifty ended in another state."}, "notes": ["The moments are spins alone, and a site's is that within a sphere whose radius is about 0.4 of its atom's shortest bond.", "The values with spin–orbit coupling rest on a further run, with no atom moved and the spins started along c. All the others leave it out.", "Plain r²SCAN's moments in the antiferromagnetic metals that we tested were about right where the measured ones are large, but 1 to 2 μB too high where those are about 2 μB or less. Plain r²SCAN also gives moments, small or large, to many metals that have no magnetic order.", "Without a U, r²SCAN+rVV10 can turn an insulating sulfide or selenide with moments into a metal, as r²SCAN did GaV₄S₈ in our tests, though most such metals had no gap in HSE06 either."], "caution": "Some of these results are doubtful; see the notes after them.", "structure": {"cell": {"a": 7.005, "c": 19.15}, "sites": [["Ta", "9d", 0.5, 0, 0.5], ["V", "3b", 0, 0, 0.5], ["Se", "6c", 0, 0, 0.2514], ["Se", "18h", 0.1654, 0.8346, 0.5829]], "relaxed_in": "r²SCAN+rVV10", "starting_structure": "a calculated one from the Alexandria database"}, "values": {"magnetic_order": "antiferromagnetic", "kind_of_order_is_decided_in_this_method": true, "net_moment_μB_per_formula_unit": 0.0, "site_moments_μB": {"Ta": [0.05, -0.05, 0.0], "V": [1.87, -1.87]}, "with_spin_orbit": {"sizes_of_spin_moments_μB": {"V": 1.9}}, "without_it_on_the_same_k_points": {"sizes_of_spin_moments_μB": {"V": 1.9}}, "list_of_orders": [{"order": "the ground state's order (spins opposed in 2/3 of the V–V pairs at 7.02 Å and 1/3 at 7.55 Å)", "energy_meV_per_magnetic_atom": -23}, {"order": "spins opposed in 2/3 of the V–V pairs at 7.02 Å and 2/3 at 7.55 Å", "energy_meV_per_magnetic_atom": -22}, {"order": "parallel spins", "energy_meV_per_magnetic_atom": 0}, {"order": "spins opposed in none of the V–V pairs at 7.02 Å and all at 7.55 Å", "energy_meV_per_magnetic_atom": 3.8}]}, "ground_state": {"method": "r²SCAN+rVV10", "program": "dft", "energy_above_hull_meV_per_atom": 11}, "notes_on_the_results": {"notes": ["By their coarse meshes of k-points, the list's energies can be several meV off.", "The crystal's relaxation began in space group C2/m with 12 atoms in the primitive cell, and ended within 0.03 Å of the higher symmetry of space group R-3m.", "Spins are opposed in 2/3 of the V–V pairs at 7.01 Å and in 1/3 at 7.56 Å. The spins form alternating (101) layers, 5.8 Å apart. With its spins parallel, the net moment is 2.49 μB per formula unit, which counts the spin outside the spheres too.", "This is the lowest state found from nine collinear starts. The list's distances and energies, per V, are from rougher runs with fewer k-points, on the structure relaxed from parallel spins. With the two compared states relaxed and with the full k-points, this state lies 11.9 meV per V below parallel spins. The list leaves out the state without moments, which lies at +618.", "By our own fit to the orders' energies, the V–V pairs at 7.02 Å favour opposed spins, yet this order has 1/3 of them parallel. So a non-collinear order, which this search leaves out, is likely to be lower."]}}